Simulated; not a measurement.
{"title": "On bare amorphous HfO₂, one Hf atom takes 2 CH₃COO", "sort": "removal by an acid", "process": "A model of a step in thermal atomic layer etching. Materials and reagents are varied systematically, so this pair needn't be a known or workable etch.", "surface": "bare amorphous HfO₂. The reacting atom is one of the top Hf atoms, chosen for its low coordination. It starts with 5 O as neighbours.", "notation": "Each energy is that of its equation's right side less the left, so it's negative where energy is released. What isn't in square brackets is a gas.", "series": [{"series": "On oxides, a metal atom takes 2 CH₃COO", "what_changes": "the surface", "here": "bare amorphous HfO₂"}, {"series": "On bare amorphous HfO₂, one Hf atom takes 2 of an anionic ligand", "what_changes": "the ligand", "here": "CH₃COO"}, {"series": "On bare amorphous HfO₂, one Hf atom takes one CH₃COO after another", "what_changes": "their number", "here": 2}], "method": {"slab": "The slab was cut from a glass that the learned potential PET-MAD-S 1.6 quenched from the melt, and that r²SCAN+rVV10 relaxed to zero stress. Its lower part is held, and carries three split water molecules. That potential placed the water, and annealed the slab, and r²SCAN+rVV10 then chose among several forms. For this record DFT relaxed all but the 49 held atoms of the slab's 93 (Hf₂₈H₆O₅₉), in a periodic cell of 11.05 by 10.82 Å at 92° (1.19 nm²) that is 30 Å high.", "dft": "Plane-wave PAW DFT in our DFT code, with a cutoff of 570 eV (around which the plane waves fade out), the Γ point alone, Gaussian smearing of 0.02 eV and a dipole correction. Each gas is one molecule in a box, at the same cutoff. Structures were converged on r²SCAN+rVV10's own forces, to 0.03 eV/Å unless a doubt says otherwise, by our optimiser, in which a learned potential only chooses the next point. Each energy is then a single point with a search for lower electronic states, magnetic ones included. The values in HSE06-D3(BJ), rev-vdW-DF2, RPBE and ωB97M-V are such single points on r²SCAN+rVV10's structures, and not those methods' own minima or saddles. RPBE has no dispersion term, so can put a state that dispersion binds, as it does a large adsorbed molecule, far too high.", "search": "Each changed surface was searched with the potential PET-MAD-S 1.6, learned from r²SCAN without spin, with D3(BJ) added, in 432 to 528 relaxations from random starts, short hot dynamics, ligands placed anew, hops of anions and hops of protons. Only forms in which every ligand is whole and bonded to the reacting atom, and no other metal atom has moved by over 1.6 Å, were counted. Those counts include a deeper search, from new starts and with more moves of anions, for the surface with 1 CH₃COO on its Hf atom and 1 H on its O atoms and the surface with 2 CH₃COO on its Hf atom and 2 H on its O atoms. Molecules' shapes and spins were searched with the learned potential OrbMol-v2. DFT relaxed the lowest one or few of each, and its own lowest is given. A lower form may exist."}, "known_errors": ["This sort missed our check against whether acetylacetone etches oxide powders continuously, a little or not at all, which tests only an order. Over 9 cases, the energy of an atom's whole removal from one flat face in r²SCAN+rVV10 put 7 of 20 like pairs (35%) in the measured order, where the mark was 75% and chance gives 50%. So these energies alone don't tell which oxides an acid etches. No other acid was tested. Split afterwards, 4 of 6 pairs of one valence were right, but only 3 of the other 14. The likely reason is that these energies lack the entropy of the gas that is used up, and so favour a metal that takes more ligands.", "A search with twice the effort and another seed led DFT to a form of one of the changed surfaces over 0.1 eV lower in 11 of 46 repeated cases (by up to 1.33 eV). Those repeats were made without any deeper search. On halides, slabs with 1.5 to 2.1 times the atoms changed 12 cases' energies by 0.076 eV on average (2.1% of their mean size), and by at most 0.22. VASP, on the same structures and where it found the same total moments, changed 26 cases' energies by 0.035 eV on average (1.3% of their mean size), and by at most 0.18. A finer k-mesh changed 24 cases' energies by 0.007 eV on average (0.2% of their mean size), and by at most 0.08.", "With two or more ligands on the atom, one search alone can miss a far lower form. ", "Molecules and crystals passed our check of the changes between like cases, against measured or tabulated enthalpies, which include the vibrations that these energies lack. r²SCAN+rVV10's mean errors, with their shares of the enthalpies' mean size, were 0.17 eV (5%) for 19 sublimations of halides, 0.10 eV (9%) for 13 gaseous dimers and adducts, 0.31 eV (33%) for 9 gas reactions that each exchange two to four F for Cl (half of it from InF₃ alone) and 0.33 eV (35%) for 4 reactions that form gaseous acetylacetonates. In the first two groups its values mostly lie above the enthalpies. On r²SCAN+rVV10's structures the four shares were 4, 8, 50 and 52% in HSE06-D3(BJ); 11, 10, 39 and 46% in rev-vdW-DF2; 43, 42, 41 and 53% in RPBE; 4, 5, 35 and 24% in ωB97M-V.", "Energies are electronic ones, extrapolated to no smearing, with no zero-point, thermal or entropy terms and no spin–orbit coupling. They hold for this slab and coverage, and the slab's size wasn't varied for this case.", "These are differences between minima. No barrier was calculated, nor any decomposition of the ligands, and each gas is the one written molecule, though some would condense or form larger ones."], "doubts": ["This is one patch of 1.2 nm² of one glass, whose sites differ from each other and from other patches'."], "values": [{"quantity": "energy to take up the last ligand from its acid", "definition": "[the surface with 1 CH₃COO on its Hf atom and 1 H on its O atoms] + CH₃COOH → [the surface with 2 CH₃COO on its Hf atom and 2 H on its O atoms]", "eV": {"r²SCAN+rVV10": -1.95, "HSE06-D3(BJ)": -1.87, "rev-vdW-DF2": -1.58, "RPBE": -0.58, "ωB97M-V": -1.95}, "agreement": "The 4 methods with dispersion agree on the sign, and span 0.37 eV, or 19% of r²SCAN+rVV10's value. RPBE, without dispersion, has the same sign as r²SCAN+rVV10."}], "notes": ["In the search for the surface with 2 CH₃COO on its Hf atom and 2 H on its O atoms, the learned potential met a form 0.24 eV below its own lowest, in which a ligand was no longer bonded to the reacting atom, and which DFT didn't calculate. That form was passed over, so the state may be metastable."], "states": {"about": "All of these are r²SCAN+rVV10's, unless a key names another method. An atom's number is its place in the cell, and a bonded neighbour is any atom within about 1.3 times the sum of the covalent radii. A slab's gap and edges are those of the whole thin slab at its k-points, surface states and underside included, so they aren't the material's own. The dipole is the whole cell's, and is positive where its positive end is on top. Numbers differ from state to state. Positions are those of the reacting atom, its ligands and their bonded neighbours, or of the atoms around a vacancy, with the vacuum along +z.", "each": [{"state": "the starting surface", "formula": "Hf₂₈H₆O₅₉", "bonded_neighbours_Å": {"Hf84": "O68 2.01, O83 2.01, O54 2.02, O81 2.06, O78 2.22"}, "bonds_that_tie_it_to_the_surface_Å": {"Hf84": [2.01, 2.01, 2.02, 2.06, 2.22]}, "bader_charges_e": {"Hf84": 2.67}, "gap_eV": {"r²SCAN+rVV10": 4.29, "HSE06-D3(BJ)": 5.35}, "band_edges_from_the_vacuum_eV": {"r²SCAN+rVV10": {"highest_filled": -7.09, "lowest_empty": -2.8}, "HSE06-D3(BJ)": {"highest_filled": -7.79, "lowest_empty": -2.43}}, "dipole_e_Å": -0.37, "positions_Å": "O54 0.50 6.81 13.90; O68 3.05 8.14 14.26; O78 0.85 4.96 15.83; O81 3.36 5.31 15.56; O83 0.99 8.44 15.93; Hf84 1.97 6.80 15.29"}, {"state": "the surface with 1 CH₃COO on its Hf atom and 1 H on its O atoms", "formula": "Hf₂₈C₂H₁₀O₆₁", "other_starts_relaxed_by_dft_lie_higher_by_eV": [0.02, 0.04, 0.05], "bonded_neighbours_Å": {"Hf84": "O68 2.00, O83 2.10, O81 2.10, O94 2.13, O78 2.21, O54 2.21", "H101": "O82 0.96"}, "bonds_that_tie_it_to_the_surface_Å": {"Hf84": [2.0, 2.1, 2.1, 2.21, 2.21]}, "ligands'_bonds_to_metal_atoms_Å": ["CH₃COO: O94–Hf84 2.13, O97–Hf71 2.26"], "rise_from_its_starting_place_Å": 0.15, "bader_charges_e": {"Hf84": 2.74, "O94": -1.29, "O97": -1.29, "sum over the ligands": -0.75}, "gap_eV": {"r²SCAN+rVV10": 4.4, "HSE06-D3(BJ)": 5.5}, "dipole_e_Å": 0.11}, {"state": "the surface with 2 CH₃COO on its Hf atom and 2 H on its O atoms", "formula": "Hf₂₈C₄H₁₄O₆₃", "other_starts_relaxed_by_dft_lie_higher_by_eV": [0.17, 0.29, 0.37], "bonded_neighbours_Å": {"Hf84": "O81 1.94, O78 2.08, O68 2.08, O94 2.13, O102 2.29, O83 2.36, O54 2.58", "H101": "O82 0.96", "H109": "O83 0.96"}, "bonds_that_tie_it_to_the_surface_Å": {"Hf84": [1.94, 2.08, 2.08, 2.36, 2.58]}, "ligands'_bonds_to_metal_atoms_Å": ["CH₃COO: O94–Hf84 2.13, O97–Hf71 2.19", "CH₃COO: O102–Hf84 2.29, O105–Hf79 2.12"], "rise_from_its_starting_place_Å": 0.29, "bader_charges_e": {"Hf84": 2.76, "O94": -1.29, "O97": -1.3, "O102": -1.27, "O105": -1.29, "sum over the ligands": -1.47}, "gap_eV": {"r²SCAN+rVV10": 4.39, "HSE06-D3(BJ)": 5.47}, "band_edges_from_the_vacuum_eV": {"r²SCAN+rVV10": {"highest_filled": -5.95, "lowest_empty": -1.56}, "HSE06-D3(BJ)": {"highest_filled": -6.66, "lowest_empty": -1.19}}, "dipole_e_Å": 0.37, "positions_Å": "O54 0.35 6.95 13.92; O68 2.90 8.11 14.23; Hf71 7.42 6.58 15.30; O78 0.95 5.07 15.61; Hf79 1.89 3.23 15.10; O81 3.61 5.28 15.19; O82 3.06 10.72 16.72; O83 0.99 8.58 16.00; Hf84 2.30 6.65 15.58; O94 3.69 7.69 16.82; C95 4.94 7.89 16.95; C96 5.45 8.19 18.32; O97 5.76 7.84 16.00; H98 6.06 7.33 18.63; H99 6.09 9.07 18.28; H100 4.64 8.33 19.03; H101 2.39 11.08 17.31; O102 2.30 5.67 17.66; C103 2.19 4.46 17.99; C104 2.21 4.12 19.45; O105 2.12 3.46 17.19; H106 3.16 3.61 19.65; H107 2.13 5.01 20.07; H108 1.41 3.41 19.68; H109 0.89 8.86 16.92"}, {"state": "CH₃COOH", "formula": "C₂H₄O₂", "bonded_neighbours_Å": {"H1": "O2 0.97"}, "bader_charges_e": {"H1": 0.59, "O5": -1.23}}]}, "run_times": ["r²SCAN+rVV10 relaxation in our DFT code, with the learned potential PET-MAD choosing the steps, 9 runs (93 to 109 atoms): 36 to 219 s each on 16 vCPUs (AMD EPYC, Intel Xeon).", "r²SCAN+rVV10 single point in our DFT code, with a search for lower electronic states, 9 runs (93 to 109 atoms): 109 to 311 s each on 16 vCPUs (AMD EPYC, AMD EPYC 9755, Intel Xeon).", "search for low forms with the learned potential PET-MAD and D3(BJ), 6 runs (96 to 109 atoms): 1,674 to 2,626 s each on 16 vCPUs (AMD EPYC, Intel Xeon).", "search for low forms with the learned potential PET-MAD and D3(BJ) (93 atoms): 1,671 s on 32 vCPUs (AMD EPYC).", "rev-vdW-DF2 single point in our DFT code, with a search for lower electronic states, 3 runs (93 to 109 atoms): 45 to 193 s each on 16 vCPUs (AMD EPYC, Intel Xeon).", "RPBE single point in our DFT code, with a search for lower electronic states, 3 runs (93 to 109 atoms): 38 to 87 s each on 16 vCPUs (AMD EPYC, AMD EPYC 9755).", "HSE06-D3(BJ) single point in our DFT code, with a search for lower electronic states (93 atoms): 17 s on one H200.", "ωB97M-V single point in our DFT code, with a search for lower electronic states (93 atoms): 49 s on one H200.", "HSE06-D3(BJ) single point in our DFT code, with a search for lower electronic states, 2 runs (101 to 109 atoms): 547 to 635 s each on 16 vCPUs (AMD EPYC).", "ωB97M-V single point in our DFT code, with a search for lower electronic states, 2 runs (101 to 109 atoms): 1,970 to 4,774 s each on 16 vCPUs (AMD EPYC, Intel Xeon).", "search for a molecule's low forms with the learned potential OrbMol-v2 (8 atoms): 14 s on 8 vCPUs (Intel Xeon).", "r²SCAN+rVV10 relaxation of a molecule in our DFT code, with the learned potential OrbMol-v2 choosing the steps (8 atoms): 18 s on 16 vCPUs (AMD EPYC).", "r²SCAN+rVV10 single point of a molecule in our DFT code, with a search for lower electronic states (8 atoms): 40 s on 8 vCPUs (AMD EPYC).", "rev-vdW-DF2 single point of a molecule in our DFT code, with a search for lower electronic states (8 atoms): 25 s on 8 vCPUs (AMD EPYC).", "RPBE single point of a molecule in our DFT code, with a search for lower electronic states (8 atoms): 12 s on 8 vCPUs (AMD EPYC).", "HSE06-D3(BJ) single point of a molecule in our DFT code, with a search for lower electronic states (8 atoms): 28 s on 8 vCPUs (AMD EPYC).", "ωB97M-V single point of a molecule in our DFT code, with a search for lower electronic states (8 atoms): 117 s on 8 vCPUs (AMD EPYC)."]}